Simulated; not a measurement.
{"capacitor": "A film of wurtzite AlN (0001), 8 cation planes thick, at the polar bulk's lattice, between NbO₂-ended SrNbO₃(001) electrodes", "model": "It's a periodic stack at 0 K, which starts as one domain with abrupt, coherent interfaces, though the search may move their outermost anions. One slab of the electrode joins the film's top to the next image's bottom, which shorts the capacitor. The cell's area is 74.9 Å², each plane has 9 of the film's cations, and the electrodes are strained onto it. Unless a change is named, the film starts stoichiometric, in whole bilayers. Polarisation is counted from the flat, layered form's, so it points to the metal-polar face.", "method": "Plane-wave PAW DFT in VASP 6.6.1 at 520 eV, with 3 irreducible k-points, Gaussian smearing of 0.15 eV and no spin. For each face the learned potential PET-MAD proposed structures, from a basin-hopping search of the registry and the outermost atoms' places, at one orientation of the electrode. Where it found several low ones, they were ranked by three DFT steps each, in a film of 6 cation planes whose middle was held as in the bulk. The whole stack's atoms and its third cell vector were then relaxed in r²SCAN+rVV10, with PET-MAD proposing the steps. Every other method is a single point on that structure. A barrier is the distance from the Fermi level to the film's band edge, extrapolated to its outermost cations along the straight line of the electrostatic potential at its middle's atoms, whose slope is the field. In a polar (001) fluorite that line is fitted with a tail from each face, which falls to 31% a plane, so its field is the one that the middle would have without the faces' distortions. r²SCAN+rVV10's edges are those of a crystal that repeats the film's middle, on a Γ-centred mesh and without spin–orbit coupling. Each other method's edges are those, moved by its difference from r²SCAN+rVV10 in the bulk. r²SCAN+rVV10, PBEsol, LDA and RPBE, whose gaps are too small, are each self-consistent in the whole stack, as is TASK, whose gap is wider. The values with HSE06's edges keep r²SCAN+rVV10's potential and Fermi level in the stack. The polarisation is the Berry phase of the crystal that repeats the middle, and the displacement field adds the electrons' response to the film's field, by PBEsol's optical permittivity. A layer's offset is null where it lacks a fifth or more of the bulk's anions. A contact is a pair within 1.2 times the sum of its covalent radii, and isn't a bond where anions lie between two metals.", "known_errors": "These ideal interfaces miss our marks against measured ones, which are rough, oxidised and full of defects. Our 52 barriers with HSE06's edges are a mean of 0.6 eV (28%) off, counting three that we couldn't calculate as wholly wrong, and their changes between electrodes 0.47 eV (94%), with 71% of signs right. In GaN the Fermi level always came out too near the valence band, by up to 1.2 eV. In our own tests, HSE06 in the whole stack differed from its edges alone by a mean of 0.15 eV, and by up to 0.7 (25%). An electrode twice as thick moved two stacks' barriers by up to 0.07 eV (3%), and Quantum ESPRESSO matched VASP's PBEsol barriers to a mean of 0.01 eV (under 1%). The barriers' changes on switching also miss our mark. Eight are a mean of 0.7 eV (130%) from measured ones, which is worse than guessing no change. SrRuO₃'s screening length on BaTiO₃ is 2.1 and 3.4 times two measured ones. An electrode twice as thick moved two stacks' changes by 0.05 eV (14 and 10%). Faces of nearly the same energy can have very different barriers, and the search can miss a lower one. Between HfO₂, Hf₀.₅Zr₀.₅O₂ and ZrO₂ on one electrode, beyond the usual shift between those films, 30% of the barriers differed by over 0.25 eV (14% of their mean), and the worst by 2.5 eV, which can reverse the change on switching. So such a difference may come from the face that was found, and not from the film or electrode.", "numerical_checks": "The relaxation took 8 DFT points, and left a largest force of 0.011 eV/Å. A single point with spin ended with moments of up to 0.59 µB, on Nb, and an energy 0.068 eV a cell lower. A finer k-mesh moves PBEsol's barriers by up to 0.052 eV (1.2% of its gap), and the voltage across the film from -0.341 to -0.368 V (by 8%). Spin moves r²SCAN+rVV10's barriers by up to 0.042 eV (0.9% of its gap), and the voltage across the film from -0.404 to -0.368 V (by 9%).", "doubts": ["The electrode is strained by up to 5.7%."], "the_film's_bulk": {"lattice": "stress-free", "atoms_in_its_cell": 4, "that_cell's_r²SCAN+rVV10_edges_A": [3.101, 3.101, 4.968], "angles_deg": [90.0, 90.0, 120.0], "gaps_eV": {"r²SCAN+rVV10": 4.93, "PBEsol": 4.22, "LDA": 4.32, "RPBE": 4.34, "TASK": 6.01, "HSE06": 5.67}, "the_polar_phase's_r²SCAN+rVV10_polarisation_across_the_film_uC_per_cm2": 135.2, "its_PBEsol_optical_permittivity": 4.7}, "the_electrodes": {"crystal": "cubic perovskite SrNbO₃", "face": "NbO₂-ended SrNbO₃(001)", "r²SCAN+rVV10_bulk_a_b_c_A": [4.026, 4.026, 4.026], "principal_strains_to_fit_the_film_percent": [-2.0, -5.7], "atomic_planes": 7, "atoms_in_its_first_plane": {"O": 10, "Nb": 5}}, "on_switching": {"about": "The downward state is the upward one inverted. Each polarity has its own lowest interfaces, so these include any change in their bonding or registry, which a real electrode may not follow. The effective screening length is ε₀ times the barrier's change over the displacement field's, and is negative where that bonding outweighs the imperfect screening.", "either_electrode": {"electron_barrier_with_the_polarisation_pointing_away_less_towards_it_eV": {"r²SCAN+rVV10": 0.4, "PBEsol": 0.34, "LDA": 0.36, "RPBE": 0.36, "TASK": 0.48, "the_methods_agree_in_sign": "yes", "PBEsol_on_a_finer_k-mesh": 0.37, "r²SCAN+rVV10_with_spin": 0.37}, "r²SCAN+rVV10_effective_screening_length_A": 0.013}}, "polarised_upwards": {"outcome": "It stays polar, with 99% of the bulk's polarisation across its middle.", "between_the_outermost_cation_planes_A": 17.36, "barriers_at_the_bottom_and_top_eV": {"HSE06's edges on r²SCAN+rVV10's line-up": {"for_electrons": [2.54, 2.13], "for_holes": [3.12, 3.53]}, "r²SCAN+rVV10": {"for_electrons": [2.44, 2.04], "for_holes": [2.47, 2.88]}, "PBEsol": {"for_electrons": [2.07, 1.73], "for_holes": [2.14, 2.48]}, "LDA": {"for_electrons": [2.2, 1.84], "for_holes": [2.11, 2.47]}, "RPBE": {"for_electrons": [2.14, 1.78], "for_holes": [2.19, 2.55]}, "TASK": {"for_electrons": [3.15, 2.68], "for_holes": [2.84, 3.32]}, "PBEsol_on_a_finer_k-mesh": {"for_electrons": [2.13, 1.76], "for_holes": [2.08, 2.45]}, "r²SCAN+rVV10_with_spin": {"for_electrons": [2.45, 2.08], "for_holes": [2.47, 2.84]}}, "upward_field_in_the_film_MV_per_cm": {"r²SCAN+rVV10": -2.3, "PBEsol": -2.0, "LDA": -2.1, "RPBE": -2.1, "TASK": -2.7}, "r²SCAN+rVV10_in_the_middle": {"upward_polarisation_of_its_structure_at_no_field_uC_per_cm2": 133.9, "upward_displacement_field_uC_per_cm2": 132.9, "strain_across_the_film_percent": -0.1}, "r²SCAN+rVV10_cation_planes_from_the_bottom": {"height_A": [0.0, 2.47, 4.95, 7.43, 9.91, 12.4, 14.88, 17.36], "cations'_offset_above_their_layer's_anions_A": [0.59, 0.57, 0.58, 0.58, 0.58, 0.58, 0.58, 0.58], "that_offset_in_the_bulk_A": [0.59, 0.59, 0.59, 0.59, 0.59, 0.59, 0.59, 0.59], "states_at_the_Fermi_level_per_eV_and_cation": [0.0038, 0.00018, 1.6e-05, 3.5e-06, 2.1e-05, 0.00017, 0.0017, 0.0091], "cations'_mean_Bader_charge_e": [2.38, 2.39, 2.4, 2.39, 2.4, 2.4, 2.39, 2.32]}, "r²SCAN+rVV10_interfaces": {"bottom": {"outermost_cations_to_the_electrode's_first_plane_A": 2.89, "that_plane's_buckling_A": 0.81, "outermost_non-metals'_heights_beyond_those_cations_A": {"N": [0.43, 0.45, 0.56, 0.56, 0.57, 0.6, 0.7, 0.73, 0.73]}, "contacts_from_the_film_to_the_electrode": [{"pair": "N–Nb", "per_nm2": 9.3, "shortest_and_mean_A": [2.03, 2.19]}, {"pair": "Al–Nb", "per_nm2": 16.0, "shortest_and_mean_A": [2.75, 3.13]}], "Bader_charge_of_the_electrode's_nearer_half_e_per_nm2": 4.06, "outermost_non-metals'_mean_Bader_charges_e": {"N": -2.18}, "search": "PET-MAD relaxed 192 structures, and DFT tried 2. In J/m² over the chosen one they had 0.00, 0.00 in r²SCAN+rVV10, roughly, and 0.00, 0.01 on PET-MAD."}, "top": {"outermost_cations_to_the_electrode's_first_plane_A": 2.35, "that_plane's_buckling_A": 1.4, "outermost_non-metals'_heights_beyond_those_cations_A": {"N": [-0.67, -0.67, -0.62, -0.6, -0.57, -0.56, -0.54, -0.52, -0.52]}, "contacts_from_the_film_to_the_electrode": [{"pair": "Al–O", "per_nm2": 8.0, "shortest_and_mean_A": [1.8, 1.83]}, {"pair": "Al–Nb", "per_nm2": 17.3, "shortest_and_mean_A": [2.74, 3.1]}], "Bader_charge_of_the_electrode's_nearer_half_e_per_nm2": -5.67, "outermost_non-metals'_mean_Bader_charges_e": {"N": -2.39}, "search": "PET-MAD relaxed 192 structures, and DFT tried 4. In J/m² over the chosen one they had 0.21, 0.02, 0.18, 0.00 in r²SCAN+rVV10, roughly, and -0.03, -0.01, -0.00, 0.00 on PET-MAD."}}, "r²SCAN+rVV10_structure": {"formula": "N72Al72O55Nb20Sr15", "cell_A": [[0.0, 5.371, 0.0], [-13.953, 2.685, 0.0], [5.557, -1.479, 35.211]], "only_these_atoms_are_printed": "those from 0.7 Å inside the outermost cations' planes to 3.7 Å outside", "atoms_x_y_z_A": "O -5.43 2.29 -3.16; O -5.46 4.98 -3.13; O -8.25 4.96 -3.06; O -2.65 2.28 -3.05; O -8.23 2.27 -3.04; O -10.99 2.26 -3.02; O -11.00 4.97 -3.02; O -2.66 4.95 -3.01; O -13.87 4.99 -3.00; O -13.89 7.63 -2.97; Nb -12.44 3.62 -2.74; Nb -6.84 3.63 -2.70; Nb -4.05 0.94 -2.69; Nb -9.61 6.30 -2.41; Nb -1.29 3.62 -2.35; N -4.58 0.89 -0.73; N -6.26 3.57 -0.73; N -12.41 3.58 -0.70; N -10.74 6.26 -0.60; N -7.88 6.26 -0.57; N -2.95 3.57 -0.56; N -0.12 3.58 -0.56; N -9.30 3.59 -0.45; N -1.54 0.91 -0.43; Al -4.58 2.74 -0.14; Al -6.27 5.42 -0.14; Al -12.40 5.42 -0.12; Al -10.81 2.70 -0.02; Al -0.03 0.01 0.00; Al -7.83 2.65 0.02; Al -3.01 5.34 0.03; Al -9.28 5.29 0.16; Al -1.56 2.60 0.20; N -4.59 2.71 16.69; N -6.24 5.40 16.69; N -0.04 5.33 16.74; N -10.83 2.65 16.77; N -1.53 2.71 16.79; N -9.31 5.39 16.81; N -12.41 5.32 16.83; N -7.71 2.69 16.85; N -3.14 5.36 16.85; Al -6.13 3.64 17.22; Al -4.71 0.95 17.23; Al -10.88 6.25 17.38; Al -9.32 3.57 17.40; Al -1.54 0.89 17.40; Al -12.43 3.49 17.41; Al -7.76 6.25 17.41; Al -13.92 6.27 17.41; Al -3.07 3.56 17.42; O -5.67 3.76 18.95; O -5.12 1.06 18.98; O -10.89 6.21 19.23; O -13.89 6.24 19.25; O -7.89 6.17 19.25; O -2.90 3.47 19.25; Nb -1.38 2.13 19.83; Nb -9.35 4.87 19.85; Nb -12.32 7.60 19.88; Nb -4.35 4.92 20.03; Nb -6.43 2.28 20.04; O -13.83 3.60 20.25; O -10.91 3.46 20.27; O -2.80 0.82 20.35; O -7.98 3.56 20.36"}}, "notes_on_the_results": {"doubts": ["In this stack, the top electrode's plane 1, counted from the film, rearranged, with atoms 0.6 Å (rms) from its crystal's sites."]}, "run_times": ["r²SCAN+rVV10 relaxation of the film's bulk crystal in VASP (4 atoms): 126 s on 32 vCPUs (AMD EPYC).", "r²SCAN+rVV10, PBEsol, LDA, RPBE, TASK band edges of the film's bulk crystal in VASP (4 atoms): 22 s on 32 vCPUs (AMD EPYC).", "HSE06 band edges of the film's bulk crystal in VASP (4 atoms): 49 s on 32 vCPUs (AMD EPYC).", "r²SCAN+rVV10 Berry phases and PBEsol optical permittivity of the film's bulk crystal in VASP (4 atoms): 206 s on 32 vCPUs (Intel Xeon).", "r²SCAN+rVV10 relaxation of an electrode's bulk crystal in VASP (5 atoms): 493 s on 16 vCPUs (AMD EPYC).", "search for an interface's structure with the learned potential PET-MAD, 2 runs (162 atoms): 982 to 1,527 s each on 32 vCPUs (AMD EPYC, Intel Xeon).", "first relaxation of a capacitor with the learned potential PET-MAD, 6 runs (198 to 234 atoms): 16 to 30 s each on 8 vCPUs (AMD EPYC, Intel Xeon).", "r²SCAN+rVV10 relaxation of a capacitor in VASP, with steps from PET-MAD, 6 runs (198 to 234 atoms): 2,605 to 8,231 s each on 32 vCPUs (AMD EPYC, Intel Xeon).", "r²SCAN+rVV10 single point of a capacitor in VASP, with Bader charges by critic2 (234 atoms): 1,473 s on 32 vCPUs (AMD EPYC).", "PBEsol, LDA, RPBE single points of a capacitor in VASP (234 atoms): 3,659 s on 32 vCPUs (AMD EPYC).", "PBEsol single point of a capacitor in VASP (234 atoms): 1,906 s on 32 vCPUs (Intel Xeon).", "r²SCAN+rVV10 single point of a capacitor with spin in VASP (234 atoms): 5,785 s on 32 vCPUs (AMD EPYC).", "TASK single point of a capacitor in VASP (234 atoms): 2,210 s on 32 vCPUs (AMD EPYC).", "r²SCAN+rVV10 band edges and Berry phase of a crystal that repeats the film's middle in VASP (4 atoms): 39 s on 32 vCPUs (Intel Xeon)."]}